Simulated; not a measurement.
{"formula": "K2NaScF6", "space_group": "Fm-3m", "property": "refractive index and optical absorption", "method": {"name": "r²SCAN by independent particles, moved to HSE06's gap, without excitons, local fields, phonons or spin–orbit coupling", "program": "dft", "known_error": "In our tests on 54 crystals with direct gaps over 1.2 eV, it missed the refractive index measured below the gap by 3% on average, while Abbe numbers were about a quarter too high, and absorption near the edge was often only half the measured."}, "notes": ["The onsets rest on HSE06's gap, which is too narrow in such halides, and leave out excitons, which lower a real edge and so take back part of that error. In our tests on five, that gap lay from 1.5 eV under the measured edge of absorption to 0.3 above it.", "The remaining notes are on the crystal's structure and ground state.", "The gap of a halide in r²SCAN is typically 25 to 35% too narrow, by our tests."], "structure": {"cell": {"a": 8.436}, "sites": [["K", "8c", 0.25, 0.25, 0.25], ["Na", "4a", 0, 0, 0], ["Sc", "4b", 0.5, 0.5, 0.5], ["F", "24e", 0.2622, 0, 0]], "relaxed_in": "r²SCAN", "starting_structure": "a measured one from the Crystallography Open Database"}, "values": {"refractive_index_at_long_wavelengths": 1.43, "electronic_permittivity": 2.04, "refractive_index_at_589_nm": 1.43, "abbe_number": 89, "onset_of_direct_absorption_at_1_per_μm_eV": 9.25, "onset_above_band_gap_eV": 0.08, "onset_of_direct_absorption_at_10_per_μm_eV": 9.43, "direct_absorption_at_589_nm_per_μm": 0, "efficiency_of_an_ideal_solar_cell_0.5_μm_thick_by_direct_absorption_percent": 0.0}, "ground_state": {"method": "r²SCAN", "program": "dft", "energy_above_hull_meV_per_atom": 0, "magnetic_order": "none"}, "notes_on_the_results": {"notes": ["Every transition is moved up by 1.26 eV, which makes the least direct gap 9.18 eV, as in HSE06. That is also its band gap.", "The transition across r²SCAN's least direct gap, at Γ, is forbidden or nearly so: its Kane energy 2|p|²/m is under 0.01 eV. The first transition at that point whose mean Kane energy is 1 eV or more lies 0.23 eV higher.", "Up to 16 eV, the mean ε₂, smoothed, has 5 peaks, of which the lowest in energy and the most prominent are 2.9 at 9.7 eV, 2.9 at 11.9 eV, 2.6 at 12.8 eV and 1.0 at 14.7 eV."]}, "run_times": {"this_property": ["HSE06 single point (10 atoms, 4×4×4 k-mesh): 7 s on 16 vCPUs (AMD EPYC).", "r²SCAN single point with independent-particle optics, 2 runs (10 atoms, 5×5×5 k-mesh): 6 s (1 k-point for the optics, 31 empty bands) and 35 s (44 empty bands) on 4 vCPUs (AMD EPYC).", "Together these used 4.6 vCPU-minutes."]}}